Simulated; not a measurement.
{"formula": "SrMgIn6", "space_group": "Amm2", "property": "Bader charges", "method": {"name": "r²SCAN, with Bader's analysis of the density", "program": "our DFT code", "known_error": "In our tests on over 100 crystals, our DFT code's and VASP's mean charges of an element differed by 0.01 e in the median, and by about 0.3 e at most, in perchlorates, where our DFT code's match a calculation with all the electrons."}, "notes": ["Sites are numbered by element in the order of the structure's list, and are given only where an element's atoms differ by 0.05 e or more.", "A Bader charge is not an oxidation state: in a salt it's usually smaller, and in an alloy it also counts how the atoms share the space.", "Our own script averages the atoms' charges, and gives any maximum of the density on a bond between two like atoms of a non-metal or metalloid to those atoms.", "Electrons between the atoms, as in an electride, count as an atom's unless the density has a maximum there."], "structure": {"cell": {"a": 4.645, "b": 7.65, "c": 12.452}, "sites": [["Sr", "2a", 0, 0, 0], ["Mg", "2b", 0.5, 0, 0.2405], ["In", "2a", 0, 0, 0.4489], ["In", "2b", 0.5, 0, 0.8013], ["In", "4d", 0, 0.2513, 0.7531], ["In", "4e", 0.5, 0.1945, 0.5768]], "relaxed_in": "r²SCAN", "starting_structure": "a calculated one from the Alexandria database"}, "values": {"mean_charges_e": {"Sr": 1.32, "Mg": 1.37, "In": -0.45}, "charges_of_unlike_sites_e": {"In1": -0.22, "In2": -0.31, "In3": -0.6, "In4": -0.48}, "mean_basin_volumes_Å3": {"Sr": 20.7, "Mg": 9.7, "In": 31.8}}, "ground_state": {"method": "r²SCAN", "program": "our DFT code", "energy_above_hull_meV_per_atom": 85, "magnetic_order": "none"}, "run_times": {"this_property": ["Our DFT code, r²SCAN single point with Bader charges (8 atoms, 384 k-points): 38 s on 4 vCPUs (AMD EPYC)."]}}